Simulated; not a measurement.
{"formula": "Cs2Ag2BaI6", "space_group": "C2/m", "property": "electric field gradients and quadrupole couplings", "method": {"name": "r²SCAN+rVV10", "program": "dft", "known_error": "In our tests on 74 crystals, 83 quadrupole couplings of various elements lay typically 10% from the measured ones, and within 25% four times in five, though small ones can be far off."}, "notes": ["The gradients are for atoms at rest. Vzz is the tensor's principal value of largest size. A coupling is the size of eQVzz/h, for the isotope's tabulated quadrupole moment Q (Stone, IAEA, INDC(NDS)-0833, 2021). A site's number counts its element's sites in the structure's order.", "Spin–orbit coupling is left out, which can move the gradients at and beside I. In our tests it moved some heavy elements' by next to nothing, and Bi's in Bi₂Se₃ by over half.", "The remaining notes are on the crystal's structure and ground state.", "r²SCAN+rVV10 puts Cu's and Ag's filled d levels too high, so such a compound's gap is typically 1 to 2 eV too narrow, and can close."], "caution": "The crystal's structure or ground state is in some doubt; see the notes after the results.", "values": {"sites": {"Cs": {"Vzz_1e21_V_per_m2": -1.39, "asymmetry": 0.36, "isotope": "133Cs", "quadrupole_coupling_size_MHz": 0.116, "highest_NQR_line_MHz": 0.024}, "Ag": {"Vzz_1e21_V_per_m2": 12.8, "asymmetry": 0.29}, "Ba": {"Vzz_1e21_V_per_m2": -4.91, "asymmetry": 0.64, "isotope": "137Ba", "quadrupole_coupling_size_MHz": 28.0, "highest_NQR_line_MHz": 14.9}, "I1": {"Vzz_1e21_V_per_m2": 26.3, "asymmetry": 0.02, "Vzz_axis": "towards a neighbouring Ag", "isotope": "127I", "quadrupole_coupling_size_MHz": 438, "highest_NQR_line_MHz": 131}, "I2": {"Vzz_1e21_V_per_m2": 21.2, "asymmetry": 0.4, "Vzz_axis": "towards a neighbouring Ag", "isotope": "127I", "quadrupole_coupling_size_MHz": 352, "highest_NQR_line_MHz": 103}}}, "structure": {"cell": {"a": 15.662, "b": 8.697, "c": 8.8, "beta": 119.44}, "sites": [["Cs", "4i", 0.2411, 0, 0.712], ["Ag", "4i", 0.4442, 0, 0.313], ["Ba", "2a", 0, 0, 0], ["I", "4i", 0.2446, 0, 0.1497], ["I", "8j", 0.062, 0.2539, 0.3309]], "relaxed_in": "r²SCAN+rVV10", "starting_structure": "a calculated one from the Alexandria database"}, "ground_state": {"method": "r²SCAN+rVV10", "program": "dft", "energy_above_hull_meV_per_atom": 88, "magnetic_order": "none"}, "notes_on_the_results": {"notes": ["By Löwdin's projections, I1's p orbital along the axis of Vzz holds 1.71 electrons, and the two across it 1.87 each on average; I2's p orbital along the axis of Vzz holds 1.74 electrons, and the two across it 1.85 each on average. These counts move charge from anions to cations, so they compare only between sites with like neighbours, and to about 0.03 electron. In our tests an imbalance of under 0.2 electron followed the gradient poorly.", "The remaining notes are on the crystal's structure and ground state.", "The crystal's relaxation moved far from the starting structure."]}, "run_times": {"this_property": ["r²SCAN+rVV10 single point with electric field gradients (11 atoms, 72 k-points): 21 s on 16 vCPUs (Intel Xeon).", "r²SCAN+rVV10 single point (11 atoms, 72 k-points): 32 s on 16 vCPUs (Intel Xeon).", "Together these used 14 vCPU-minutes."]}}